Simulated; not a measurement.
{"formula": "YPtCrO6", "space_group": "P-31c", "property": "band gap", "method": {"name": "HSE06, without phonons or spin–orbit coupling", "program": "dft", "known_error": "In our tests on 44 magnetic insulators of 3d metals, HSE06 missed the measured gap, mostly an edge of absorption, by 0.7 eV on average, and was usually too wide."}, "notes": ["The least direct gap is taken within one spin.", "HSE06's band edges were sought on its k-mesh, at points where the ground state's bands lie at or near their edges, and where its own levels pointed to a narrower gap. So a place that symmetry doesn't fix is usually taken from those bands, and is only rough.", "HSE06 with spin–orbit coupling isn't set up here for magnets.", "Spin–orbit coupling, which is left out, may change this gap.", "Coordinates of k are in the reciprocal axes of the conventional cell.", "The remaining notes are on the crystal's structure and ground state.", "Without a U, r²SCAN can turn an insulating oxide or halide with moments into a metal.", "r²SCAN can give a metal moments that are too large, or that the real one lacks, and can choose the wrong order."], "caution": "Some of these results are doubtful; see the notes after them.", "values": {"band_gap_eV": 0.65, "gap_type": "indirect", "valence_top_at": "near k = (0.63, −0.32, 0.36)", "conduction_bottom_at": "Γ", "least_direct_gap_eV": 0.85, "least_direct_gap_at": "near k = (0.61, −0.3, 0.32)", "band_gap_with_spin_orbit_eV": null}, "structure": {"cell": {"a": 5.076, "c": 9.611}, "sites": [["Y", "2b", 0, 0, 0], ["Pt", "2c", "1/3", "2/3", 0.25], ["Cr", "2d", "2/3", "1/3", 0.25], ["O", "12i", 0.015, 0.3718, 0.6405]], "relaxed_in": "r²SCAN", "starting_structure": "a calculated one from the Open Quantum Materials Database"}, "ground_state": {"method": "r²SCAN", "program": "dft", "energy_above_hull_meV_per_atom": 146, "band_gap_eV": 0.0, "band_gap_with_spin_orbit_eV": 0.0, "magnetic_order": "ferromagnetic"}, "notes_on_the_results": {"notes": ["Both edges belong to the majority spin.", "HSE06 can hold up moments and open a false gap in a compound of a 4d or 5d metal that is really a metal, as many ruthenates and molybdates are.", "The structure was relaxed as a metal's, since r²SCAN leaves it no gap.", "The remaining notes are on the crystal's structure and ground state.", "A distortion to a lower symmetry strains the crystal by up to 0.5% and shifts atoms by up to 0.02 Å, which is averaged out in the structure that is given."]}, "run_times": {"this_property": ["HSE06 single point with band energies, 5 runs (18 atoms, 75 k-points, spin-polarised): from 1.8 min (bands at 17 k-points) to 2.2 min (bands at 16 k-points) on 16 vCPUs (AMD EPYC), summing to 10 min.", "PBEsol+U single point, 4 runs (18 atoms, 12 k-points, spin-polarised): 10 to 13 s each on 4 vCPUs (AMD EPYC), summing to 46 s.", "PBEsol+U search for the lowest filling of the orbitals (18 atoms, 12 k-points, spin-polarised, light settings): 47 s on 4 vCPUs (AMD EPYC).", "PBEsol+U single point (18 atoms, 12 k-points, spin-polarised): 16 s on 4 vCPUs (AMD EPYC).", "Together these used 2.8 vCPU-hours."]}}